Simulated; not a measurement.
{"formula": "YCu2", "space_group": "Imma", "property": "the elastic constants, and the bulk, shear and Young's moduli", "method": {"name": "small strains, starting from the crystal as relaxed in BEEF-vdW", "program": "VASP 6.6.1", "run_in": "BEEF-vdW", "as_run": ["VASP strained the relaxed crystal, in BEEF-vdW."], "in_general": "The cell is strained slightly along each independent direction, its atoms are relaxed, and the elastic constants are read from the stresses, in the ground state's own method and magnetic order. The moduli are Hill's means for a dense polycrystal at 0 K. They say how a perfect crystal gives at first, and nothing of when it yields or breaks. Our DFT code, VASP or ABINIT gives the forces and stresses, and our own scripts fit the constants to them. Outside our DFT code they also relax the atoms, and they correct VASP's stress for its cutoff."}, "notes": ["VASP strained the relaxed crystal, in BEEF-vdW."], "structure": {"cell": {"a": 4.344, "b": 6.88, "c": 7.413}, "sites": [["Y", "4e", 0, 0.25, 0.0406], ["Cu", "8h", 0, 0.0471, 0.6652]], "relaxed_in": "BEEF-vdW", "starting_structure": "a measured one from the Crystallography Open Database"}, "values": {"bulk_modulus_in_GPa": 76, "shear_modulus_in_GPa": 22, "Young's_modulus_in_GPa": 60}, "notes_on_the_results": {"notes": ["Elastic constants in GPa (atoms relaxed under strains of about 2%, x along a and y in the plane of a and b): C₁₁ = 122, C₁₂ = 52.4, C₁₃ = 80.0, C₂₂ = 101, C₂₃ = 48.6, C₃₃ = 114, C₄₄ = 18.5, C₅₅ = 27.4, C₆₆ = 16.5.", "A polycrystal, by Hill's mean: bulk modulus 76.3 GPa, shear modulus 22.1 GPa, Young's modulus 60.5 GPa, Poisson's ratio 0.37."]}, "run_times": {"this_calculation": ["The learned potential PET-OMat, finite-difference Hessian to precondition DFT's relaxation, 6 runs (6 atoms): 11 to 12 s each on 4 vCPUs (AMD EPYC), summing to 68 s.", "VASP, BEEF-vdW relaxation in a fixed cell for the elastic constants, 6 runs (6 atoms, 16×16×16 k-mesh): from 51 min (5 steps) to 2.3 h (9 steps) on 16 vCPUs, summing to 8.1 h.", "Together these used 130 vCPU-hours."]}}